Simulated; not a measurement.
{"subject": "A step of wet etching: the Ge–Si bond of GeH(OH)₂–SiH₃, attacked in water by HF₂⁻ with NH₄⁺, with 3 further water molecules", "context": "The cluster is a free molecule that stands for one site of SiGe, with no lattice to hold it. The etchant is met in buffered HF. Clusters and etchants are crossed systematically, so this needn't be a workable etch, and one step's rate isn't a film's etch rate.", "cluster_smiles": "[OH][GeH:1]([OH])[SiH3:2]", "etchant_smiles": "[F-:3].F.[NH4+]", "numbered_atoms": "1 is the centre, 2 leaves it, and 3 or an atom like it attacks. Protons on N, O, S and halogens are free to move, so the names are of the starting forms.", "total_charge": 0, "method": {"search": "A learned potential (OrbMol-v2), with a correction for the solvent that we fitted to DFT, searched at random for the complexes, intermediates and saddles, with protons passing directly or by way of the other molecules. It kept only paths on which the named etchant breaks the named bond, though a water may bind the centre too, and which leave the cluster's other bonds whole. So an attack by another of the molecules, on another bond or on a capping group may be faster. Most of that search ran on a quicker network that we taught to copy the potential, which then refined the lowest. All structures are closed shells, so no path by way of radicals, or of the solid's own electrons and holes, was searched.", "structures_and_vibrations": "B3LYP-D4 in PySCF, in a C-PCM continuum of water with SMD's radii (but at least 2 Å for metals), then converged the lowest candidates, followed each saddle downhill to both its ends by relaxations in short steps, and gave the vibrations, by differences of its forces. Its basis is def2-SVP on H to F, and def2-TZVP on heavier atoms without the main groups' f functions, with diffuse functions on N, chalcogens and halogens. Every structure, vibration and energy here is from DFT or beyond. ", "energies": "Final energies are single points by PySCF, in the def2-TZVPD basis with density fitting, in SMD's continuum of water at 25 °C, with SMD18's radii for Br and I and at least 2 Å for each metal. Elements past Kr have def2's scalar-relativistic core potentials, and there is no other relativity, no spin–orbit coupling and no counterpoise correction. The second continuum is C-PCM, with 1.2 times the van der Waals radii (1.32 Å for H, and at least 2.4 Å for metals) and no surface tensions. The values in a vacuum are on the same structures. There most ions with two or more negative charges don't bind their last electrons, which only the basis holds in. CCSD(T) is a composite estimate of its basis limit in a vacuum, with ωB97M-V's solvation energy added: Hartree–Fock in quadruple zeta, MP2's correlation extrapolated from triple and quadruple zeta (both by PySCF), and Psi4's DLPNO-CCSD(T) less its local MP2 in triple zeta, with its normal cut-offs, but for a tight one on pairs and looser ones on triples. The bases are jun-cc-pV(n+d)Z for H, B to F and Al to Cl, cc-pwCVnZ for the d block, and aug-cc-pwCVnZ less its highest diffuse shell for the heavier p block, with core potentials from Cu on. The d block's outer cores and the heavier p block's d shells are correlated, and other cores are frozen. On 14 small reactions of ours, the local approximation was 0.014 eV (0.6% of their mean size) from canonical CCSD(T) on average, and at most 0.04 eV (3%), and bound every complex a little too weakly.", "charges_and_bond_orders": "Charges, Wiberg's bond orders (both in intrinsic atomic orbitals) and frontier levels are ωB97M-V's in SMD. Atoms are numbered by their lines in that point's own structure, and angles are in degrees.", "free_energies": "A free energy adds to each method's energy the zero-point and thermal terms of a rigid rotor and harmonic oscillator, with Grimme's free-rotor entropy for soft modes, at 1 mol/L. Each state is the lowest arrangement that was found for it, with no symmetry number or entropy of conformers, so values are for one bond. Changes of conformer and of hydrogen bonds, the moves of protons away from an intermediate's centre or within the reactants' and products' complexes, and a metal's uptake of water are all taken to be fast.", "barriers_and_rates": "The barrier is the largest rise in free energy along the path, from the separate reactants, their complex, or any intermediate that is reached before that rise's top. B3LYP-D4, with estimated thermal terms, judges which minima off the path are so reached. But where such a minimum seemed deep enough to raise the barrier, and its way in lay within about 30 kJ/mol of that top, ωB97M-V at 25 °C settles it for all methods. Every method's barrier is along the path that is lowest by ωB97M-V, which needn't be its own lowest. Rates are Eyring's, with no tunnelling or recrossing. The continuum is that of pure water at 25 °C at every temperature, which is a rough stand-in for a hot or concentrated bath, and its own entropy is counted in the energy. Bringing molecules together costs a gas's entropy here, so a barrier from the separate reactants probably grows too fast with temperature, by roughly 15 kJ/mol in 100 K, and these rates give no reliable activation energy."}, "known_errors": "These calculations missed their check against measurements, in every method. On 31 measured rates of molecules in water, ωB97M-V's barriers are 13 kJ/mol (17%) off on average, which is over a hundredfold in rate. It orders 49 of 53 clearly different pairs of molecules' rates rightly, but its differences are about as far off as the measured ones are large. Against 19 etch rates of Si, Ge and their compounds, each taken as one site's barrier, it's 27 kJ/mol (30%) off, and orders only 16 of 21 clear pairs rightly, so it doesn't predict selectivities. Its 22 activation energies are 30 kJ/mol (51%) too low on average. No molecule tested an oxidation, fluoride's attack on Si, or any bond of Si or Ge but Si–O, and nothing tested HfO₂, ZrO₂, a low-k film or any III–V compound but AlN. For bonds of Ge, ωB97M-V rightly makes SiGe slower than Si in TMAH, but with a barrier 40 kJ/mol (46%) too high. That of Ge in H₂O₂ is 57 (83%) too high, which wrongly makes it slower than Si there, though it really etches far faster. In our own tests, three new searches in place of the one, with an earlier and less thorough way of following them up, moved 102 barriers by 4 kJ/mol (6%) on average, 13 of them by over 10, and by at most 26. Converging and vibrating the structures again in a triple-zeta basis on every atom moved 21 smaller cases' barriers by 1.2 kJ/mol (1.4%) on average, and by at most 4. The forces leave out the grid's response. Adding it, on a finer grid, moved 34 structures' free energies by 0.3 kJ/mol on average (0.4% of a typical barrier), and by at most 3.", "separate_reactants": {"about": "The zero of every level is the cluster alone at 1 mol/L, and the etchant together with its waters at 1 mol/L, each in the continuum. That leaves out the coming together of HF₂⁻ and NH₄⁺ from a dilute bath, whose free energy is +11 kJ/mol by ωB97M-V at 1 mol/L, from three waters round each.", "cluster": {"centre": "Ge2", "centre's_charge": 1.02, "centre's_neighbours": [{"atoms": "Ge2–Si4", "group": "SiH₃, which leaves", "length_ang": 2.389, "bond_order": 0.96, "charge": 0.44}, {"atoms": "Ge2–O1", "group": "OH", "length_ang": 1.821, "bond_order": 0.75, "charge": -0.89, "hydrogen_bonds_accepted": 0, "angle_from_the_leaving_atom": 106}, {"atoms": "Ge2–O3", "group": "OH", "length_ang": 1.821, "bond_order": 0.75, "charge": -0.89, "hydrogen_bonds_accepted": 0, "angle_from_the_leaving_atom": 106}, {"atoms": "Ge2–H6", "group": "H", "length_ang": 1.54, "bond_order": 0.91, "charge": -0.11, "angle_from_the_leaving_atom": 122}], "highest_filled_eV": -10.414, "lowest_empty_eV": 0.973}, "etchant_with_its_waters": {"molecules": "HF₂⁻ + NH₄⁺ + 3 H₂O", "highest_filled_eV": -11.541}}, "mechanism": "associative: the centre takes a new group, and the bond breaks afterwards", "lowest_path_found": [{"point": "the reactants' complex", "molecules": "GeSiH₆O₂ + HF₂⁻ + NH₄⁺ + 3 H₂O", "free_energy_at_25_C_kJ_per_mol": {"ωB97M-V": 16.0, "PBE0-D3(BJ)": 10.8, "r²SCAN-D4": 7.2, "LC-ωPBE-D3(BJ)": 18.1, "ωB97M-V in C-PCM": 16.1}, "energy_without_thermal_terms_by_ωB97M-V_kJ_per_mol": -48.0, "centre": "Ge2", "centre's_charge": 1.0, "centre's_neighbours": [{"atoms": "Ge2–Si4", "group": "SiH₃, which leaves", "length_ang": 2.4, "bond_order": 0.94, "charge": 0.41}, {"atoms": "Ge2–O1", "group": "OH", "length_ang": 1.821, "bond_order": 0.75, "charge": -0.87, "hydrogen_bonds_accepted": 1, "angle_from_the_leaving_atom": 111}, {"atoms": "Ge2–O3", "group": "OH", "length_ang": 1.823, "bond_order": 0.73, "charge": -0.86, "hydrogen_bonds_accepted": 1, "angle_from_the_leaving_atom": 110}, {"atoms": "Ge2–H12", "group": "H", "length_ang": 1.534, "bond_order": 0.93, "charge": -0.09, "angle_from_the_leaving_atom": 120}]}, {"point": "held point 1", "what": "No lower saddle was found for this part, in which Ge2–F5 forms. In its place this is the structure relaxed with Ge2–F5 held apart, from which DFT falls to the bonded side when it's let go.", "force_left_on_that_bond_eV_per_ang": 0.08, "free_energy_at_25_C_kJ_per_mol": {"ωB97M-V": 55.6, "PBE0-D3(BJ)": 51.3, "r²SCAN-D4": 49.7, "LC-ωPBE-D3(BJ)": 54.3, "ωB97M-V in C-PCM": 53.1}, "energy_without_thermal_terms_by_ωB97M-V_kJ_per_mol": -3.6, "centre": "Ge2", "centre's_charge": 1.01, "centre's_neighbours": [{"atoms": "Ge2–Si4", "group": "SiH₃, which leaves", "length_ang": 2.402, "bond_order": 0.94, "charge": 0.43}, {"atoms": "Ge2–O1", "group": "OH", "length_ang": 1.823, "bond_order": 0.74, "charge": -0.83, "hydrogen_bonds_accepted": 2, "angle_from_the_leaving_atom": 113}, {"atoms": "Ge2–O3", "group": "OH", "length_ang": 1.843, "bond_order": 0.68, "charge": -0.81, "hydrogen_bonds_accepted": 1, "angle_from_the_leaving_atom": 110}, {"atoms": "Ge2–F5", "group": "F", "length_ang": 3.367, "bond_order": 0, "charge": -0.73, "hydrogen_bonds_accepted": 2, "angle_from_the_leaving_atom": 65}, {"atoms": "Ge2–H12", "group": "H", "length_ang": 1.537, "bond_order": 0.91, "charge": -0.1, "angle_from_the_leaving_atom": 120}]}, {"point": "intermediate 1", "what": "an adduct", "molecules": "GeSiH₆O₂F⁻ + HF + NH₄⁺ + 3 H₂O", "free_energy_at_25_C_kJ_per_mol": {"ωB97M-V": 34.4, "PBE0-D3(BJ)": 34.2, "r²SCAN-D4": 29.8, "LC-ωPBE-D3(BJ)": 36.8, "ωB97M-V in C-PCM": 28.0}, "energy_without_thermal_terms_by_ωB97M-V_kJ_per_mol": -24.4, "centre": "Ge2", "centre's_charge": 1.04, "centre's_neighbours": [{"atoms": "Ge2–Si4", "group": "SiH₃, which leaves", "length_ang": 2.395, "bond_order": 0.94, "charge": 0.4}, {"atoms": "Ge2–O1", "group": "OH", "length_ang": 1.836, "bond_order": 0.7, "charge": -0.85, "hydrogen_bonds_accepted": 1, "angle_from_the_leaving_atom": 120}, {"atoms": "Ge2–O3", "group": "OH", "length_ang": 2.012, "bond_order": 0.45, "charge": -0.8, "hydrogen_bonds_accepted": 2, "angle_from_the_leaving_atom": 93}, {"atoms": "Ge2–F5", "group": "F", "length_ang": 2.005, "bond_order": 0.36, "charge": -0.66, "hydrogen_bonds_accepted": 1, "angle_from_the_leaving_atom": 91}, {"atoms": "Ge2–H12", "group": "H", "length_ang": 1.537, "bond_order": 0.9, "charge": -0.12, "angle_from_the_leaving_atom": 126}]}, {"point": "saddle 1", "what": "Between the two ends of its descents, Ge2–Si4 breaks.", "unstable_mode_per_cm": "109i", "that_mode_mostly_changes": ["Ge2–Si4"], "free_energy_at_25_C_kJ_per_mol": {"ωB97M-V": 150.6, "PBE0-D3(BJ)": 146.9, "r²SCAN-D4": 142.8, "LC-ωPBE-D3(BJ)": 168.1, "ωB97M-V in C-PCM": 152.4}, "energy_without_thermal_terms_by_ωB97M-V_kJ_per_mol": 88.4, "centre": "Ge2", "centre's_charge": 1.5, "centre's_neighbours": [{"atoms": "Ge2–Si4", "group": "SiH₃, which leaves", "length_ang": 3.495, "bond_order": 0.14, "charge": -0.27}, {"atoms": "Ge2–O1", "group": "OH", "length_ang": 1.794, "bond_order": 0.75, "charge": -0.85, "hydrogen_bonds_accepted": 1, "angle_from_the_leaving_atom": 70}, {"atoms": "Ge2–O3", "group": "OH", "length_ang": 1.781, "bond_order": 0.78, "charge": -0.85, "hydrogen_bonds_accepted": 1, "angle_from_the_leaving_atom": 86}, {"atoms": "Ge2–F5", "group": "F", "length_ang": 1.805, "bond_order": 0.57, "charge": -0.58, "hydrogen_bonds_accepted": 1, "angle_from_the_leaving_atom": 166}, {"atoms": "Ge2–H12", "group": "H", "length_ang": 1.517, "bond_order": 0.89, "charge": -0.07, "angle_from_the_leaving_atom": 81}]}, {"point": "intermediate 2", "what": "an intermediate with the bond broken and a new group on the centre", "molecules": "GeH₃O₂F + SiH₃⁻ + HF + NH₄⁺ + 3 H₂O", "free_energy_at_25_C_kJ_per_mol": {"ωB97M-V": 139.3, "PBE0-D3(BJ)": 132.5, "r²SCAN-D4": 128.8, "LC-ωPBE-D3(BJ)": 153.6, "ωB97M-V in C-PCM": 141.0}, "energy_without_thermal_terms_by_ωB97M-V_kJ_per_mol": 84.9, "centre": "Ge2", "centre's_charge": 1.54, "centre's_neighbours": [{"atoms": "Ge2–Si4", "group": "SiH₃, which leaves", "length_ang": 4.306, "bond_order": 0, "charge": -0.24}, {"atoms": "Ge2–O1", "group": "OH", "length_ang": 1.77, "bond_order": 0.8, "charge": -0.86, "hydrogen_bonds_accepted": 1, "angle_from_the_leaving_atom": 42}, {"atoms": "Ge2–O3", "group": "OH", "length_ang": 1.766, "bond_order": 0.84, "charge": -0.88, "hydrogen_bonds_accepted": 0, "angle_from_the_leaving_atom": 147}, {"atoms": "Ge2–F5", "group": "F", "length_ang": 1.804, "bond_order": 0.56, "charge": -0.58, "hydrogen_bonds_accepted": 1, "angle_from_the_leaving_atom": 75}, {"atoms": "Ge2–H12", "group": "H", "length_ang": 1.518, "bond_order": 0.9, "charge": -0.07, "angle_from_the_leaving_atom": 99}]}, {"point": "saddle 2", "what": "Between the two ends of its descents, H11 moves from O10 to O1 and H24 moves from O1 to Si4.", "unstable_mode_per_cm": "692i", "that_mode_mostly_changes": ["Si4–H24", "O1–H24"], "free_energy_at_25_C_kJ_per_mol": {"ωB97M-V": 144.0, "PBE0-D3(BJ)": 131.9, "r²SCAN-D4": 121.9, "LC-ωPBE-D3(BJ)": 152.8, "ωB97M-V in C-PCM": 149.3}, "energy_without_thermal_terms_by_ωB97M-V_kJ_per_mol": 94.1, "centre": "Ge2", "centre's_charge": 1.53, "centre's_neighbours": [{"atoms": "Ge2–Si4", "group": "SiH₃, which leaves", "length_ang": 4.242, "bond_order": 0, "charge": -0.1}, {"atoms": "Ge2–O1", "group": "OH", "length_ang": 1.763, "bond_order": 0.83, "charge": -0.87, "hydrogen_bonds_accepted": 1, "angle_from_the_leaving_atom": 39}, {"atoms": "Ge2–O3", "group": "OH", "length_ang": 1.768, "bond_order": 0.84, "charge": -0.88, "hydrogen_bonds_accepted": 0, "angle_from_the_leaving_atom": 151}, {"atoms": "Ge2–F5", "group": "F", "length_ang": 1.809, "bond_order": 0.55, "charge": -0.59, "hydrogen_bonds_accepted": 1, "angle_from_the_leaving_atom": 85}, {"atoms": "Ge2–H12", "group": "H", "length_ang": 1.519, "bond_order": 0.9, "charge": -0.08, "angle_from_the_leaving_atom": 92}], "other_changing_bonds": [{"atoms": "O1–H11", "length_ang": 1.514, "bond_order": 0.2}, {"atoms": "O1–H24", "length_ang": 1.144, "bond_order": 0.48}, {"atoms": "Si4–H24", "length_ang": 1.948, "bond_order": 0.43}, {"atoms": "O10–H11", "length_ang": 1.035, "bond_order": 0.63}]}, {"point": "the products' complex", "molecules": "GeH₃O₂F₂⁻ + SiH₄ + NH₄⁺ + 3 H₂O", "free_energy_at_25_C_kJ_per_mol": {"ωB97M-V": -30.9, "PBE0-D3(BJ)": -10.5, "r²SCAN-D4": -29.2, "LC-ωPBE-D3(BJ)": -18.2, "ωB97M-V in C-PCM": -34.7}, "energy_without_thermal_terms_by_ωB97M-V_kJ_per_mol": -91.6, "centre": "Ge2", "centre's_charge": 1.54, "centre's_neighbours": [{"atoms": "Ge2–Si4", "group": "SiH₄, which leaves", "length_ang": 4.712, "bond_order": 0, "charge": 0.57}, {"atoms": "Ge2–O1", "group": "OH", "length_ang": 1.817, "bond_order": 0.7, "charge": -0.85, "hydrogen_bonds_accepted": 1}, {"atoms": "Ge2–O3", "group": "OH", "length_ang": 1.818, "bond_order": 0.7, "charge": -0.84, "hydrogen_bonds_accepted": 1}, {"atoms": "Ge2–F5", "group": "F", "length_ang": 1.893, "bond_order": 0.46, "charge": -0.67, "hydrogen_bonds_accepted": 0}, {"atoms": "Ge2–F6", "group": "F", "length_ang": 1.897, "bond_order": 0.44, "charge": -0.64, "hydrogen_bonds_accepted": 1}, {"atoms": "Ge2–H12", "group": "H", "length_ang": 1.526, "bond_order": 0.86, "charge": -0.13}]}], "barrier": {"at_25_C_kJ_per_mol": {"ωB97M-V": 150.6, "PBE0-D3(BJ)": 146.9, "r²SCAN-D4": 142.8, "LC-ωPBE-D3(BJ)": 168.1, "ωB97M-V in C-PCM": 152.4}, "range_over_the_methods_kJ_per_mol": 25.3, "that_range_as_percent_of_ωB97M-V's_barrier": 17, "by_ωB97M-V_it_runs": "from the separate reactants to saddle 1", "its_parts_by_ωB97M-V_kJ_per_mol": {"energy_in_a_vacuum": 81.5, "the_continuum": 6.9, "zero_point_energy": 7.0, "thermal_enthalpy": -2.8, "minus_T_times_entropy": 58.0}, "the_same_rise_by_the_structures'_B3LYP-D4_kJ_per_mol": 166.2}, "rates": [{"celsius": 25, "barrier_by_ωB97M-V_kJ_per_mol": 150.6, "log10_of_the_rate_per_second_with_1_mol_per_L_of_etchant_with_its_parts_together": {"ωB97M-V": -13.6, "PBE0-D3(BJ)": -12.9, "r²SCAN-D4": -12.2, "LC-ωPBE-D3(BJ)": -16.7, "ωB97M-V in C-PCM": -13.9}}, {"celsius": 80, "barrier_by_ωB97M-V_kJ_per_mol": 161.3, "log10_of_the_rate_per_second_with_1_mol_per_L_of_etchant_with_its_parts_together": {"ωB97M-V": -11.0, "PBE0-D3(BJ)": -10.4, "r²SCAN-D4": -9.8, "LC-ωPBE-D3(BJ)": -13.6, "ωB97M-V in C-PCM": -11.3}}], "another_path": {"mechanism": "associative: the centre takes a new group, and the bond breaks afterwards", "points": ["the reactants' complex", "held point 1", "intermediate 1", {"point": "saddle 3", "what": "Between the two ends of its descents, Ge2–Si4 breaks, H11 moves from O1 to Si4, H17 moves from F6 to O9 and H25 moves from O9 to O1.", "unstable_mode_per_cm": "96i", "that_mode_mostly_changes": ["Ge2–Si4", "Si4–H11"], "free_energy_at_25_C_kJ_per_mol": {"ωB97M-V": 153.1, "PBE0-D3(BJ)": 151.2, "r²SCAN-D4": 145.1, "LC-ωPBE-D3(BJ)": 169.8, "ωB97M-V in C-PCM": 158.3}, "energy_without_thermal_terms_by_ωB97M-V_kJ_per_mol": 97.1, "centre": "Ge2", "centre's_charge": 1.49, "centre's_neighbours": [{"atoms": "Ge2–Si4", "group": "SiH₃, which leaves", "length_ang": 3.434, "bond_order": 0.14, "charge": -0.26}, {"atoms": "Ge2–O1", "group": "OH", "length_ang": 1.803, "bond_order": 0.72, "charge": -0.81, "hydrogen_bonds_accepted": 2, "angle_from_the_leaving_atom": 70}, {"atoms": "Ge2–O3", "group": "OH", "length_ang": 1.773, "bond_order": 0.82, "charge": -0.87, "hydrogen_bonds_accepted": 0, "angle_from_the_leaving_atom": 89}, {"atoms": "Ge2–F5", "group": "F", "length_ang": 1.806, "bond_order": 0.56, "charge": -0.58, "hydrogen_bonds_accepted": 1, "angle_from_the_leaving_atom": 165}, {"atoms": "Ge2–H12", "group": "H", "length_ang": 1.516, "bond_order": 0.9, "charge": -0.06, "angle_from_the_leaving_atom": 79}], "other_changing_bonds": [{"atoms": "Si4–H11", "length_ang": 2.38, "bond_order": 0.14}, {"atoms": "F6–H17", "length_ang": 1.053, "bond_order": 0.5}, {"atoms": "O9–H17", "length_ang": 1.331, "bond_order": 0.32}]}, "the products' complex"], "barrier_at_25_C_kJ_per_mol": {"ωB97M-V": 153.1, "PBE0-D3(BJ)": 151.2, "r²SCAN-D4": 145.1, "LC-ωPBE-D3(BJ)": 169.8, "ωB97M-V in C-PCM": 158.3}}, "net_reaction": {"about": "That bond's reaction with the neutral reagent, between separate molecules in the continuum with no explicit water, each at 1 mol/L but for water, which is pure. Against eight measured equilibria, ωB97M-V's net reactions are 28 kJ/mol (109%) too favourable for the four in which HF replaces a borate's OH, and 6 (47%) off on average for the rest. Against the NBS tables (Wagman et al., J. Phys. Chem. Ref. Data 11, Suppl. 2, 1982), ωB97M-V in SMD hydrates a lone HF 14 kJ/mol (43%) too weakly, and a water 4 kJ/mol (16%) too strongly, which by itself makes the side with HF too high.", "smiles": "F + [OH][GeH]([OH])[SiH3] >> [OH][GeH]([OH])[F] + [SiH4]", "free_energy_at_25_C_kJ_per_mol": {"ωB97M-V": -70.3, "PBE0-D3(BJ)": -55.2, "r²SCAN-D4": -70.3, "LC-ωPBE-D3(BJ)": -62.8, "CCSD(T)": -62.6, "ωB97M-V in C-PCM": -67.5}, "energy_without_thermal_terms_by_ωB97M-V_kJ_per_mol": -62.1}, "other_saddles_or_held_points": {"about": "These are the structures' own B3LYP-D4 energies, with no thermal terms, above the reactants' complex. None is on the paths above.", "list": [{"between": ["the reactants' complex", "the products' complex"], "is_a_saddle": true, "energy_kJ_per_mol": 167.9, "changing_bonds_ang": ["Ge–Si 3.42", "Si–H 2.38"]}, {"between": ["the products' complex", "a side reaction's product"], "is_a_saddle": true, "energy_kJ_per_mol": 168.9, "changing_bonds_ang": ["Ge–Si 3.19", "Si–H 2.38"]}]}, "starts_in_the_search": 8603, "series": ["Ge–SiH₃, with H or OH on the centre, in which what changes is the number of OH groups on the centre", "GeH(OH)₂–SiH₃ with each etchant"], "structures_ang": {"the separate cluster": ["O 0.679 1.794 0.522", "Ge 0.283 0.341 -0.503", "O 1.785 -0.688 -0.559", "Si -1.330 -0.910 0.736", "H 1.128 2.487 0.011", "H -0.002 0.835 -1.933", "H 2.411 -0.379 -1.233", "H -2.564 -0.099 0.873", "H -1.626 -2.170 0.012", "H -0.765 -1.211 2.075"], "the reactants' complex": ["O -0.013 1.966 0.635", "Ge -0.428 1.810 -1.131", "O -0.174 0.056 -1.556", "Si -2.717 2.419 -1.525", "F 0.354 -2.304 1.498", "F -1.433 -1.472 0.341", "N 1.940 0.021 1.281", "O 1.987 -3.392 -0.388", "O 2.449 -0.817 -1.405", "O -2.038 0.645 1.931", "H 2.358 -1.762 -1.145", "H 0.700 2.540 -1.870", "H -0.682 -0.531 -0.951", "H -2.967 3.775 -0.978", "H -3.595 1.430 -0.853", "H -2.969 2.409 -2.987", "H -0.546 -1.906 0.924", "H 1.271 0.813 1.142", "H 1.414 -0.815 1.595", "H 2.359 -0.209 0.354", "H 2.664 0.271 1.960", "H 1.414 -3.079 0.347", "H 2.757 -3.791 0.045", "H -2.927 0.985 1.749", "H 1.521 -0.517 -1.555", "H -1.943 -0.148 1.356", "H -0.754 1.603 1.184"], "held point 1": ["O -0.494 -0.994 0.332", "Ge -0.134 0.734 0.787", "O -0.847 0.744 2.486", "Si 2.218 1.217 0.860", "F 1.463 0.522 -2.170", "F -0.242 2.436 4.142", "N -0.929 0.924 -3.017", "O 1.394 -1.878 -1.357", "O -0.813 -2.005 2.904", "O -2.508 -0.954 -1.534", "H 0.231 -1.395 -0.226", "H -1.082 1.647 -0.008", "H -0.815 -0.164 2.872", "H 2.994 0.026 0.451", "H 2.544 1.551 2.271", "H 2.519 2.384 0.001", "H -0.477 1.741 3.461", "H -1.243 1.871 -2.781", "H -1.558 0.232 -2.553", "H 0.087 0.776 -2.675", "H -0.983 0.807 -4.034", "H 1.502 -0.940 -1.716", "H 2.236 -2.089 -0.927", "H -0.657 -1.916 1.936", "H 0.003 -2.391 3.257", "H -1.829 -1.055 -0.821", "H -2.583 -1.831 -1.938"], "intermediate 1": ["O 0.733 -0.397 1.568", "Ge 1.376 -1.241 0.069", "O -0.240 -2.426 0.249", "Si 0.725 -0.473 -2.104", "F 2.870 0.095 0.134", "F -0.880 -3.197 2.433", "N -1.629 0.999 1.023", "O -2.603 -1.233 -0.470", "O -0.508 3.116 -0.502", "O 2.183 2.617 -0.290", "H 1.380 0.276 1.832", "H 2.379 -2.368 0.363", "H -0.141 -3.212 -0.312", "H 0.250 -1.631 -2.904", "H 1.857 0.177 -2.809", "H -0.387 0.497 -1.960", "H -0.589 -2.866 1.498", "H -2.174 0.316 0.458", "H -1.325 1.808 0.435", "H -2.186 1.325 1.817", "H -0.769 0.500 1.354", "H -1.780 -1.726 -0.220", "H -3.331 -1.747 -0.091", "H -0.718 3.031 -1.444", "H 0.461 2.922 -0.440", "H 2.464 1.687 -0.101", "H 2.582 3.151 0.413"], "saddle 1": ["O -1.733 0.197 0.820", "Ge -0.458 1.237 1.536", "O 1.193 0.852 0.993", "Si -0.449 -1.905 3.065", "F -0.834 2.718 0.574", "F 1.307 -1.578 -1.887", "N -1.279 -0.339 -1.914", "O 1.890 -1.683 0.426", "O -0.651 2.451 -2.197", "O 1.783 1.291 -1.577", "H -1.654 -0.629 1.371", "H -0.538 1.678 2.985", "H 1.379 1.094 0.036", "H 0.433 -2.969 2.401", "H -1.360 -2.866 3.816", "H 0.496 -1.575 4.213", "H 1.547 -1.674 -0.870", "H -2.030 -0.815 -2.422", "H -1.144 0.621 -2.281", "H -1.520 -0.249 -0.901", "H -0.395 -0.869 -2.004", "H 1.338 -2.290 0.959", "H 1.654 -0.771 0.752", "H -0.846 3.211 -2.766", "H -0.843 2.737 -1.282", "H 1.721 0.376 -1.906", "H 0.992 1.747 -1.942"], "intermediate 2": ["O -0.607 1.018 -1.477", "Ge -2.256 0.377 -1.424", "O -3.156 1.206 -0.151", "Si 1.604 -0.863 -2.875", "F -2.059 -1.320 -0.843", "F 2.415 1.626 1.236", "N 1.987 -1.094 0.858", "O -1.637 1.088 2.144", "O -0.742 -1.434 1.591", "O 0.237 2.361 0.677", "H -0.029 1.900 -0.168", "H -3.044 0.299 -2.719", "H -2.668 1.221 0.712", "H 2.767 -0.333 -3.702", "H 2.441 -1.707 -1.907", "H 1.196 -2.006 -3.796", "H -0.953 -2.201 2.146", "H 2.230 -0.094 1.022", "H 0.997 -1.264 1.145", "H 2.096 -1.308 -0.147", "H 2.615 -1.697 1.400", "H -1.967 1.254 3.040", "H -1.339 0.145 2.118", "H 0.087 0.417 -1.966", "H -1.238 -1.565 0.757", "H 1.424 1.972 0.987", "H -0.403 2.000 1.343"], "saddle 2": ["O -0.786 0.499 -1.559", "Ge -2.108 -0.539 -1.025", "O -3.161 0.297 0.123", "Si 1.408 -0.668 -3.397", "F -1.297 -1.828 -0.049", "F 1.794 0.652 1.447", "N 1.547 -1.692 0.209", "O -1.739 1.796 1.933", "O -0.096 0.123 3.247", "O 0.228 2.021 0.214", "H -0.148 1.419 -0.539", "H -2.918 -1.271 -2.082", "H -2.674 0.847 0.788", "H 2.345 0.268 -4.132", "H 2.439 -1.507 -2.652", "H 1.071 -1.637 -4.511", "H 0.198 0.353 4.142", "H 1.712 -0.772 0.703", "H 0.529 -1.859 0.144", "H 1.937 -1.653 -0.743", "H 1.993 -2.457 0.726", "H -2.134 2.505 2.462", "H -1.229 1.212 2.559", "H -0.010 0.045 -2.267", "H 0.684 0.296 2.662", "H 0.954 1.443 0.734", "H -0.538 2.109 0.862"], "the products' complex": ["O 2.047 -0.290 0.744", "Ge 1.617 -1.901 0.023", "O 0.201 -1.896 -1.117", "Si 0.656 1.594 -2.987", "F 2.784 -1.566 -1.429", "F 0.385 -2.120 1.449", "N -0.120 1.505 1.007", "O -1.761 -0.049 -0.717", "O -1.605 0.900 3.386", "O -2.142 -1.261 1.794", "H 0.727 0.894 0.966", "H 2.346 -3.186 0.406", "H 2.714 0.139 0.184", "H 0.418 0.196 -3.420", "H 1.326 1.599 -1.666", "H 1.525 2.275 -3.980", "H -0.637 2.315 -2.892", "H -0.790 1.156 0.293", "H -0.567 1.427 1.945", "H 0.136 2.476 0.812", "H 0.529 -1.782 -2.024", "H -1.076 -0.730 -0.941", "H -2.279 0.091 -1.523", "H -1.854 0.068 2.905", "H -1.077 0.604 4.143", "H -2.266 -0.817 0.929", "H -1.237 -1.637 1.712"], "saddle 3": ["O 0.125 0.800 -0.906", "Ge 1.685 1.104 -0.053", "O 1.513 1.309 1.699", "Si -0.020 4.052 -0.489", "F 2.327 -0.579 -0.197", "F -0.484 -0.393 2.693", "N -0.806 -3.126 -0.427", "O -0.183 -1.397 -2.557", "O -1.763 -0.317 0.684", "O 1.104 -2.419 1.523", "H -0.216 1.740 -1.017", "H 2.773 1.971 -0.654", "H 0.806 0.749 2.085", "H -0.473 4.968 -1.618", "H -0.948 4.577 0.598", "H 1.231 4.823 -0.088", "H -1.095 -0.354 1.835", "H -1.747 -2.925 -0.073", "H -0.612 -2.518 -1.259", "H -0.750 -4.114 -0.695", "H -0.103 -2.918 0.325", "H -0.078 -0.548 -2.068", "H -0.913 -1.243 -3.177", "H -2.509 0.301 0.746", "H -1.121 0.090 0.040", "H 1.650 -1.835 0.961", "H 0.607 -1.797 2.088"]}, "run_times": ["search by a learned potential (OrbMol-v2) plus a model of solvation (27 atoms): 763 s on 32 vCPUs (AMD EPYC).", "convergence of saddles, with the descents to their ends, by B3LYP-D4 in C-PCM water, in PySCF, 6 runs (27 atoms): 495 to 1,889 s each on 8 vCPUs (AMD EPYC, Intel Xeon).", "relaxation of the lowest candidates by B3LYP-D4 in C-PCM water, in PySCF, 5 runs (27 atoms): 53 to 838 s each on 8 vCPUs (AMD EPYC, Intel Xeon).", "vibrations by B3LYP-D4 in C-PCM water, in PySCF, 10 runs (17 to 27 atoms): 161 to 1,563 s each on 16 vCPUs (AMD EPYC, Intel Xeon).", "def2-TZVPD single points in PySCF, in four functionals in SMD water, and in ωB97M-V also in C-PCM and a vacuum, 16 runs (2 to 27 atoms): 11 to 1,767 s each on 4 vCPUs (AMD EPYC).", "search by a learned potential (OrbMol-v2) plus a model of solvation, 4 runs (2 to 10 atoms): 11 to 291 s each on 4 vCPUs (AMD EPYC).", "relaxation of the lowest candidates by B3LYP-D4 in C-PCM water, in PySCF, 5 runs (2 to 17 atoms): 12 to 150 s each on 4 vCPUs (AMD EPYC).", "vibrations by B3LYP-D4 in C-PCM water, in PySCF, 4 runs (2 to 10 atoms): 7 to 132 s each on 4 vCPUs (AMD EPYC, Intel Xeon).", "search by a learned potential (OrbMol-v2) plus a model of solvation (17 atoms): 483 s on 16 vCPUs (AMD EPYC)."]}